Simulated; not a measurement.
{"formula": "BiCuOSe", "space_group": "P4/nmm", "property": "the elastic constants, and the bulk, shear and Young's moduli, in HSE06", "method": {"name": "small strains in HSE06, starting from the crystal as relaxed in HSE06", "program": "dft", "run_in": "HSE06", "as_run": ["The DFT code strained the relaxed crystal in HSE06. Its stresses are corrected for a coarse k-mesh by runs of r²SCAN."], "in_general": "The crystal is relaxed in HSE06, with D3 dispersion if its ground state is in HSE06+D3 or has layers, chains or molecules, and strained slightly along each independent direction, in its magnetic order. Each cell's atoms are relaxed on a coarse k-mesh, and r²SCAN's change of stress on a fine one corrects for that, except in magnetic, correlated or nearly gapless insulators. The moduli are Hill's means at 0 K. The DFT code relaxes the crystal and each strained cell's atoms, and gives the stresses. Our own scripts combine them and fit the constants."}, "notes": ["The DFT code strained the relaxed crystal in HSE06. Its stresses are corrected for a coarse k-mesh by runs of r²SCAN."], "structure": {"origin_choice": 2, "cell": {"a": 3.916, "c": 9.014}, "sites": [["Bi", "2c", 0.25, 0.25, 0.3621], ["Cu", "2a", 0.75, 0.25, 0], ["O", "2b", 0.75, 0.25, 0.5], ["Se", "2c", 0.25, 0.25, 0.8242]], "relaxed_in": "HSE06", "starting_structure": "a calculated one from the Materials Project"}, "values": {"bulk_modulus_in_HSE06_in_GPa": 86, "shear_modulus_in_HSE06_in_GPa": 37, "Young's_modulus_in_HSE06_in_GPa": 97}, "notes_on_the_results": {"notes": ["Elastic constants in GPa (atoms relaxed under strains of about 1%, x along a and y in the plane of a and b): C₁₁ = 157, C₁₂ = 67.0, C₁₃ = 59.2, C₃₃ = 108, C₄₄ = 30.7, C₆₆ = 48.7.", "A polycrystal, by Hill's mean: bulk modulus 86.4 GPa, shear modulus 37.0 GPa, Young's modulus 97.1 GPa, Poisson's ratio 0.31.", "Held at the hybrid's lattice and not its own, and with its atoms relaxed, r²SCAN gives a bulk modulus of 87.4 GPa and a shear modulus of 33.7 GPa."]}, "run_times": {"this_calculation": ["r²SCAN relaxation in a fixed cell for the elastic constants (8 atoms, 384 k-points, 4 steps): 29 s on 4 vCPUs (AMD EPYC).", "r²SCAN relaxation in a fixed cell for the elastic constants, 4 runs (8 atoms, 384 k-points): from 11 s (4 steps) to 55 s (5 steps) on 16 vCPUs, summing to 2.6 min.", "HSE06 relaxation in a fixed cell for the elastic constants, 4 runs (8 atoms, 64 k-points): from 16 s (3 steps) to 30 s (4 steps) on 16 vCPUs, summing to 88 s.", "r²SCAN single point for the elastic constants, 8 runs (8 atoms): from 5 s (64 k-points) to 19 s (384 k-points) on 4 vCPUs (AMD EPYC), summing to 1.7 min.", "Together these used 74 vCPU-minutes."]}}